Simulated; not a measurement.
{"property": "capture of carriers at a defect's level", "host": "zinc-blende ZnS", "formula": "ZnS", "space_group": "F-43m", "defect": "Cr on a site of Zn", "symbol": "Cr_Zn", "level": "(+1/0)", "series": ["Capture at the levels of Cr_Zn in zinc-blende ZnS", "Capture at the (+1/0) level of Cr_Zn in zinc-blende ZnS, alone and with a neighbouring defect", "Capture at the (+1/0) level of defects on a site of Zn in zinc-blende ZnS", "Capture at the (+1/0) level of Cr on a cation's site, in several hosts"], "method": "Every value is calculated by DFT, and not measured, in our plane-wave PAW DFT code. Each is under its method's name: the screened hybrid HSE06; DD-r²SCAN, which is r²SCAN with a share of 1/ε∞ = 0.184 of unscreened exact exchange; the middle-range hybrid HISS; or plain r²SCAN, whose gap is too narrow. The cell has 216 sites, on r²SCAN's lattice, with one mean-value k-point and smooth cutoffs centred on 390 eV (HSE06 and HISS) and 480 eV (DD-r²SCAN and r²SCAN). Each charge's start came from a search of many sites, shapes and spins in r²SCAN and HSE06. HSE06 relaxed those starts. To find two states that a downhill path joins, one charge's structure is then given the other charge and relaxed. Each method relaxed both states at those spins, and followed each along the line through the minima, with closed shells kept unpolarised. Lower electronic states were searched for at both minima's structures, and not at the other points. The points take a looser SCF tolerance than the default, which moved a test's energy by under 0.2 meV. Where the carrier leaves its orbital on the defect, the difference of the two curves is extended as a straight line. Levels have Kumagai and Oba's correction (Phys. Rev. B 89, 195205), and count from that method's own band edges. The ions beyond the cell are added, as a second vibration that a point charge displaces, to the relaxation energies, Huang–Rhys factors, light, barriers and cross-sections. Cross-sections follow Alkauskas, Yan and Van de Walle (Phys. Rev. B 90, 075202), on each method's anharmonic curves. All take HSE06's electron–phonon coupling with the bands within 26 meV of the edge, uncorrected for the cell's charge, and a point charge's Sommerfeld factor at HSE06's harmonic mean mass. That analysis is by our own code. There is no spin–orbit coupling, dispersion term, vibrational entropy or narrowing of the gap by vibrations.", "lab_check": {"result": "This kind missed most of the marks that were set before it was compared with measurements. Only its levels passed. The figures are HSE06's, mostly for Si, Ge and GaN, and no gate oxide or silicon nitride was checked.", "levels": "Passed in HSE06 and DD-r²SCAN, and missed in the other two. 55 of 57 were found, and missed by 0.13 eV on average (10% of the gap), and by up to 0.67. DD-r²SCAN's missed by 0.13, HISS's by 0.18 and r²SCAN's by 0.28. Differences within a host missed by 0.14 eV, which is 90% of their mean size, though those over 0.2 eV had the right sign in 93% of pairs. The only three in oxides (Ga₂O₃ and ZnO) were all about 0.4 eV too shallow (34 to 71% of their depth). HSE06's gaps of GaN and AlN are 8% too narrow, and the other hybrids' 5 to 16% too wide. Oxides' gaps may be further off.", "relaxation_energies": "Missed. 20 were too large by 0.17 eV on average (53% of the measured mean), as an offset and not a factor, and the other hybrids' were larger still. In GaN about 0.07 eV of that comes from how the measured ones are defined. Changes within a host were good to 28%, and those over 0.1 eV had the right sign in 96% of pairs. Ten phonon energies were 37% too low, largely as they leave out the ions beyond the cell.", "light": "Missed. All 16 energies were too low, by 0.45 eV on average (17%; DD-r²SCAN's missed by 12% and HISS's by 11%) and by up to 1.3 in ZnO, though changes over 0.2 eV within a host all had the right sign. Ten widths in GaN were within 11% on average, but their order was unreliable.", "cross_sections": "Missed badly. 30 of 44 got a value. The 16 that release under three times their relaxation energy were off by a median factor of 10, and by up to 10⁵. The other 14 were off by a median factor of about 6,000, and by up to 10¹⁰ or more, nearly all too low, as were all 7 at attractive centres.", "barriers": "Missed. The cross-sections' own had a value for only 11, which missed by 0.02 eV on average, or as much as their size. Of the 16 classical barriers on the curves, 8 were under 0.1 eV, and the rest were 0.12 to 2.3 eV. So a high barrier or a small cross-section here doesn't show that the real capture is slow."}, "known_error": "A random sample, of 69 levels of 25 defects, was repeated in HSE06 in a cell about twice as large, at one k-point. In gaps over 2 eV the levels moved by 0.3% of the gap on average, the relaxation energies by 1.5% of their mean and the barriers by 5% of theirs. In narrower gaps those were 1.3%, 7% and 27%, the last mostly in a few cases. Cross-sections typically moved under twofold, but at worst by over 10⁵ (in Ge). By the later, fuller set of those repeats, about one in nine distances between the minima, and one in seven Huang–Rhys factors, moved by 10% or more. Searching 26 crossings in all coordinates changed their barriers by about 20% of their mean, and lowered 5 by over 0.1 eV. In a small cell, VASP's HSE06 repeated 172 sums of the two relaxation energies to 0.3% of their mean in the wider gaps, and to 0.5% in the narrower. In one more it ended in another electronic state, and was 55% higher. A barrier that rests on an extended curve is rough. Searching 47 defects again, with three times the random moves, found a state that was over 0.1 eV lower at 5 of their 154 stable charges (3%), all in oxides.", "definitions": "Q is the mass-weighted distance along the straight line from the higher charge's minimum (x = 0) to the lower's (x = 1). A charge's relaxation energy is its energy at the other's structure above its own minimum. Its phonon energy is from the cell's curvature along Q about that minimum, and its Huang–Rhys factor counts the phonons in its relaxation. A barrier on the curves is the least classical energy at which the two states meet, with the carrier at its band's edge. Tunnelling or a crossing off the line can make a real activation energy far lower, and a repulsive centre's field adds to it. Marcus's is (released − λ)²/4λ, for the mean relaxation energy λ, where the two are within twofold. A capture is inverted if it releases more than the final charge's relaxation energy. Light's energies are vertical ones, between the level and that band's edge. They're given where they lie in the gap and both charges keep the carrier on the defect, and don't show that it glows. A width is at half height, for a Gaussian. It takes one vibration along the line for all those in the cell, and so is narrower than they would give wherever soft and stiff ones both take part. A cross-section is for direct capture by many phonons alone, into one final structure, and is the coefficient over √(3kT/m), with the density-of-states mass. It leaves out capture through excited or hydrogen-like states, other vibrations, Auger capture and light, so a real one can be far larger. The carrier is taken to be in its band, though many oxides trap holes by themselves. A host's atom between the sites, with an empty site beside it, has sometimes just swung aside by about 1 Å, with its bonds whole. A small v is a vacancy.", "band_gap_eV": {"HSE06": 3.38, "DD-r²SCAN": 3.94, "HISS": 3.92, "r²SCAN": 2.71}, "level_above_valence_band_eV": {"HSE06": 0.86, "DD-r²SCAN": 1.08, "HISS": 0.8, "r²SCAN": 0.78}, "distance_between_the_minima_u½Å": {"HSE06": 2.56, "DD-r²SCAN": 2.58, "HISS": 2.5, "r²SCAN": 2.44}, "longest_move_of_an_atom_Å": {"HSE06": 0.18, "DD-r²SCAN": 0.18, "HISS": 0.19, "r²SCAN": 0.17}, "part_of_each_relaxation_energy_from_ions_beyond_the_cell_eV": 0.08, "states": [{"charge": 1, "net_spin_μB": 3, "structure_in_HSE06": "One Cr lies on a 4-fold site of Zn, with 4 S at 2.30 to 2.31 Å.", "relaxation_energy_eV": {"HSE06": 0.46, "DD-r²SCAN": 0.48, "HISS": 0.52, "r²SCAN": 0.38}, "phonon_energy_meV": {"HSE06": 22, "DD-r²SCAN": 23, "HISS": 25, "r²SCAN": 21}, "Huang_Rhys_factor": {"HSE06": 19.0, "DD-r²SCAN": 19.0, "HISS": 20.0, "r²SCAN": 16.0}}, {"charge": 0, "net_spin_μB": 4, "structure_in_HSE06": "One Cr lies on a 4-fold site of Zn, with 4 S at 2.39 Å.", "relaxation_energy_eV": {"HSE06": 0.47, "DD-r²SCAN": 0.49, "HISS": 0.54, "r²SCAN": 0.4}, "phonon_energy_meV": {"HSE06": 22, "DD-r²SCAN": 23, "HISS": 25, "r²SCAN": 21}, "Huang_Rhys_factor": {"HSE06": 19.0, "DD-r²SCAN": 20.0, "HISS": 21.0, "r²SCAN": 17.0}}], "electron_capture": {"reaction": "Cr_Zn(+1) + e⁻ → Cr_Zn(0)", "centre": "attractive", "energy_released_eV": {"HSE06": 2.51, "DD-r²SCAN": 2.86, "HISS": 3.12, "r²SCAN": 1.93}, "barrier_rests_on_an_extended_curve_in": "HSE06, DD-r²SCAN, HISS and r²SCAN", "barrier_on_the_curves_eV": {"HSE06": "over 2.5", "DD-r²SCAN": "over 2.5", "HISS": "over 2.5"}, "Marcus's_barrier_eV": {"HSE06": 2.25, "DD-r²SCAN": "over 2.5", "HISS": "over 2.5", "r²SCAN": 1.54}, "emitted_light_eV": {"HSE06": 2.04, "DD-r²SCAN": 2.37, "HISS": 2.58, "r²SCAN": 1.53}, "its_width_at_0_K_eV": {"HSE06": 0.26, "DD-r²SCAN": 0.26, "HISS": 0.29, "r²SCAN": 0.24}, "absorbed_light_that_frees_the_carrier_eV": {"HSE06": 2.97, "DD-r²SCAN": 3.34, "HISS": 3.64, "r²SCAN": 2.3}, "doubts_on_the_cross_section": "In HSE06 the capture releases over three times its relaxation energy, where one vibration gives far too little, and other routes usually take over. The coupling along the line is very weak, as it is where symmetry forbids it, so other vibrations, or a band just past the edge, may carry the capture. The coupling is that of one of several orbitals of nearly the same energy, so the carrier's own may differ. An attractive centre often captures much faster through its hydrogen-like states.", "direct_multiphonon_cross_section_at_300_K_cm²": {"HSE06": "under 1e-24", "DD-r²SCAN": "under 1e-24", "HISS": "under 1e-24", "r²SCAN": "under 1e-24"}, "in_HSE06": {"coupling_eV_per_u½Å": 0.0, "coupling_taken_at": "Cr_Zn(0)", "Sommerfeld_factor_at_300_K": 8.5}}, "hole_capture": {"reaction": "Cr_Zn(0) + h⁺ → Cr_Zn(+1)", "centre": "neutral", "energy_released_eV": {"HSE06": 0.86, "DD-r²SCAN": 1.08, "HISS": 0.8, "r²SCAN": 0.78}, "barrier_rests_on_an_extended_curve_in": "DD-r²SCAN and r²SCAN", "barrier_on_the_curves_eV": {"HISS": 0.04}, "Marcus's_barrier_eV": {"HSE06": 0.08, "DD-r²SCAN": 0.18, "HISS": 0.03, "r²SCAN": 0.1}, "emitted_light_eV": {"HSE06": 0.41, "DD-r²SCAN": 0.6, "HISS": 0.28, "r²SCAN": 0.41}, "its_width_at_0_K_eV": {"HSE06": 0.25, "DD-r²SCAN": 0.26, "r²SCAN": 0.22}, "absorbed_light_that_frees_the_carrier_eV": {"HSE06": 1.34, "DD-r²SCAN": 1.57, "HISS": 1.34, "r²SCAN": 1.18}, "direct_multiphonon_cross_section_at_300_K_cm²": {"HSE06": 5.6e-16, "DD-r²SCAN": 2.1e-17, "HISS": 2.7e-15, "r²SCAN": 3.2e-16}, "its_range_among_the_hybrids_in_decades": 2.1, "in_HSE06": {"coupling_eV_per_u½Å": 0.012, "coupling_taken_at": "Cr_Zn(+1)", "Sommerfeld_factor_at_300_K": 1.0, "coefficient_at_300_K_cm³_per_s": 6.4e-09, "cross_section_cm²": {"150 K": 1.9e-16, "450 K": 1e-15}, "its_activation_energy_near_300_K_eV": 0.04}}, "agreement_between_methods": {"the_level_lies": {"in the gap's lower half": "HSE06, DD-r²SCAN, HISS and r²SCAN"}, "the_lower_barrier_on_the_curves_is": {"the hole's": "HSE06, DD-r²SCAN, HISS and r²SCAN"}, "the_electron's_capture_is": {"inverted": "HSE06, DD-r²SCAN, HISS and r²SCAN"}, "the_hole's_capture_is": {"inverted": "HSE06, DD-r²SCAN, HISS and r²SCAN"}, "range_of_λ_among_the_hybrids_as_percent_of_its_mean": 13}, "atoms_in_HSE06": {"orbital_that_takes_the_carrier": "By Löwdin's projections at x = 0.5 and one k-point, which can make like atoms differ, it has 60% on Cr1 (mostly d), 13% on S1 (mostly p) and 13% on S2 (mostly p), and 1% on the half of the atoms that is furthest from the defect.", "bonds_and_near_distances_that_change_most_Å_from_+1_to_0": ["S1–Cr1 2.296 → 2.390", "S2–Cr1 2.296 → 2.390", "S4–Cr1 2.306 → 2.392", "S3–Cr1 2.303 → 2.388", "Zn1–S1 2.402 → 2.318", "Zn2–S2 2.402 → 2.318"], "columns": "atom | place at x = 0, in Å from the defect's middle | move to x = 1, in Å | moments at x = 0 and 1, in μB | Bader charges likewise", "nearest_atoms": ["Cr1 | 0.00 0.00 0.00 | 0.00 0.00 -0.12 | 2.92 3.62 | 1.43 1.25", "S1 | -1.28 1.29 -1.40 | -0.13 0.12 -0.04 | -0.01 0.06 | -0.96 -1.05", "S2 | 1.29 -1.28 -1.40 | 0.13 -0.13 -0.04 | -0.01 0.06 | -0.96 -1.05", "S3 | 1.41 1.41 1.16 | 0.01 0.01 0.03 | 0.02 0.05 | -1.01 -1.04", "S4 | -1.41 -1.41 1.17 | -0.01 -0.01 0.03 | 0.03 0.06 | -1.02 -1.05", "Zn1 | -2.71 2.71 -0.09 | -0.04 0.04 -0.01 | 0.00 0.01 | 0.98 0.98", "Zn2 | 2.71 -2.71 -0.09 | 0.04 -0.04 -0.01 | 0.00 0.01 | 0.98 0.98"]}, "curves_in_HSE06": {"columns": "x | Q in u½Å | the cell's energy in eV above its own minimum, of Cr_Zn(+1) | of Cr_Zn(0). Brackets mark a point that the curve leaves out, as one charge's electrons are changing their state there or before it, and a dash one that wasn't obtained.", "points": ["-2.55 | -6.52 | 2.608 | (4.642)", "-1.88 | -4.81 | 1.404 | 3.178", "-1.24 | -3.17 | 0.604 | 1.930", "-0.61 | -1.55 | 0.143 | 0.998", "0.00 | 0.00 | 0.000 | 0.389", "0.25 | 0.64 | 0.024 | 0.219", "0.50 | 1.28 | 0.095 | 0.098", "0.75 | 1.92 | 0.212 | 0.024", "1.00 | 2.56 | 0.374 | 0.000", "1.60 | 4.09 | 0.930 | 0.140", "2.24 | 5.72 | (1.558) | 0.599", "2.89 | 7.39 | – | 1.397", "3.59 | 9.17 | – | 2.594"]}, "host_crystal": {"primitive_cell_Å": ["2.6951 -2.6951 0.0000", "-2.6951 0.0000 -2.6951", "2.6951 2.6951 0.0000"], "supercell_matrix": [[-3, 0, 3], [-3, 0, -3], [-3, -6, -3]], "nearest_image_Å": 16.2, "means_over_directions_in_r²SCAN": {"optical_permittivity": 5.43, "static_permittivity": 8.53, "mean_longitudinal_optical_phonon_meV": 42}, "masses_of_one_band_and_valley_in_HSE06": {"electron": {"density_of_states": 0.2, "harmonic_mean": 0.2}, "hole": {"density_of_states": 1.0, "harmonic_mean": 0.39}}}, "run_times": ["HSE06 relaxation and search for lower electronic states in our DFT code, 3 runs (216 atoms): 87 to 133 s each on one H100.", "HSE06 in our DFT code: both charges' relaxations, the points of both curves, and the searches for lower electronic states (216 atoms): 687 s on one H100.", "HSE06 relaxation of the perfect supercell, and band edges in the primitive cell, in our DFT code (216 atoms): 13 s on one H100.", "HSE06 electron–phonon couplings with the band edges in our DFT code (216 atoms): 410 s on one H100.", "DD-r²SCAN in our DFT code: both charges' relaxations, the points of both curves, and the searches for lower electronic states (216 atoms): 1,086 s on one H100.", "DD-r²SCAN relaxation of the perfect supercell, and band edges in the primitive cell, in our DFT code (216 atoms): 28 s on one H100.", "HISS in our DFT code: both charges' relaxations, the points of both curves, and the searches for lower electronic states (216 atoms): 790 s on one H100.", "HISS relaxation of the perfect supercell, and band edges in the primitive cell, in our DFT code (216 atoms): 24 s on one H100.", "r²SCAN in our DFT code: both charges' relaxations, the points of both curves, and the searches for lower electronic states (216 atoms): 6,530 s on 32 vCPUs (AMD EPYC 9755).", "r²SCAN relaxation of the perfect supercell, and band edges in the primitive cell, in our DFT code (216 atoms): 50 s on 32 vCPUs (AMD EPYC 9755)."]}